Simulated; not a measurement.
{"formula": "ScCoAs2", "space_group": "P4/nmm", "property": "electric field gradients and quadrupole couplings", "method": {"name": "r²SCAN", "program": "dft", "known_error": "In our tests on 74 crystals, none a known magnet or with a U, 83 quadrupole couplings lay typically 10% from the measured ones, but small ones can be far off, and in four salts with nearly degenerate d orbitals Fe's Mössbauer splittings were mostly 1.6 to 3 times too large."}, "notes": ["The gradients are for atoms at rest. Vzz is the tensor's principal value of largest size. A coupling is the size of eQVzz/h, for the isotope's tabulated quadrupole moment Q (Stone, IAEA, INDC(NDS)-0833, 2021). A site's number counts its element's sites in the structure's order.", "The gradients are those of the magnetic state, whose order, uneven filling of the orbitals or slight distortion can give a site a gradient or an asymmetry that the structure's symmetry forbids. Where it makes a site's atoms differ, the largest is given. An NQR line leaves out the hyperfine field of that order, which would split it.", "The remaining notes are on the crystal's structure and ground state.", "r²SCAN puts the magnetic metals Cr, Fe and Co too low in energy beside many of their compounds, so one that has been made can seem unstable, most of all where that element is among its competing phases.", "r²SCAN can give a metal moments that are too large, or that the real one lacks, and can choose the wrong order."], "caution": "Some of these results are doubtful; see the notes after them.", "values": {"sites": {"Sc": {"Vzz_1e21_V_per_m2": -1.45, "asymmetry": 0.0, "isotope": "45Sc", "quadrupole_coupling_size_MHz": 7.69, "highest_NQR_line_MHz": 1.65}, "Co": {"Vzz_1e21_V_per_m2": -0.1, "asymmetry": 0.0, "isotope": "59Co", "quadrupole_coupling_size_MHz": 1.06, "highest_NQR_line_MHz": 0.228}, "As1": {"Vzz_1e21_V_per_m2": -23.1, "asymmetry": 0.0, "Vzz_axis": "along c", "isotope": "75As", "quadrupole_coupling_size_MHz": 174, "highest_NQR_line_MHz": 87.0}, "As2": {"Vzz_1e21_V_per_m2": 0.24, "asymmetry": 0.0, "Vzz_axis": "along c", "isotope": "75As", "quadrupole_coupling_size_MHz": 1.8, "highest_NQR_line_MHz": 0.898}}}, "structure": {"origin_choice": 2, "cell": {"a": 3.829, "c": 8.891}, "sites": [["Sc", "2c", 0.25, 0.25, 0.2609], ["Co", "2a", 0.75, 0.25, 0], ["As", "2b", 0.75, 0.25, 0.5], ["As", "2c", 0.25, 0.25, 0.8536]], "relaxed_in": "r²SCAN", "starting_structure": "a calculated one from the Alexandria database"}, "ground_state": {"method": "r²SCAN", "program": "dft", "energy_above_hull_meV_per_atom": 134, "magnetic_order": "ferromagnetic", "kind_of_order_is_decided_in_this_method": false}, "notes_on_the_results": {"notes": ["At As2, a coarser mesh of k-points changes the gradient by 17%.", "By Löwdin's projections, As1's p orbital along the axis of Vzz holds 1.44 electrons, and the two across it 1.04 each on average; As2's p orbital along the axis of Vzz holds 1.29 electrons, and the two across it 1.31 each on average. These counts move charge from anions to cations, so they compare only between sites with like neighbours, and to about 0.03 electron. In our tests such counts followed large changes of a gradient, but not always those of about 10%.", "At Sc and Co, a coarser mesh of k-points may change the gradient by up to a quarter, or by 0.04 × 10²¹ V/m² where it is small.", "The remaining notes are on the crystal's structure and ground state.", "The magnetic order is undecided, since the lowest states are too close to rank with confidence."]}, "run_times": {"this_property": ["r²SCAN single point with electric field gradients, 2 runs (8 atoms, spin-polarised): 25 s (1,440 k-points) and 61 s (3,072 k-points) on 16 vCPUs (AMD EPYC).", "r²SCAN single point (8 atoms, 800 k-points, spin-polarised): 3.8 min on 4 vCPUs (Intel Xeon).", "Together these used 38 vCPU-minutes."]}}